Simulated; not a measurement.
{"formula": "Y2Co2Cu", "space_group": "Immm", "property": "altermagnetism and spin splitting", "method": {"name": "r²SCAN", "program": "dft", "known_error": "Its classing of a given order agreed with a second analysis for all 137 antiferromagnets in our tests, so it is as sure as the calculated order and structure."}, "notes": ["These values belong to the calculated collinear order, which may well not be the real one, and another order would have others.", "The remaining notes are on the crystal's structure and ground state.", "r²SCAN puts the magnetic metals Cr, Fe and Co too low in energy beside many of their compounds, so one that has been made can seem unstable, most of all where that element is among its competing phases.", "r²SCAN can give a metal moments that are too large, or that the real one lacks, and can choose the wrong order."], "structure": {"cell": {"a": 4.381, "b": 4.801, "c": 8.573}, "sites": [["Y", "4i", 0, 0, 0.3078], ["Co", "4g", 0, 0.2546, 0], ["Cu", "2b", 0, 0.5, 0.5]], "relaxed_in": "r²SCAN", "starting_structure": "a calculated one from the Alexandria database"}, "values": {"is_altermagnet": false, "largest_spin_moment_within_a_sphere_μB": 1.46}, "ground_state": {"method": "r²SCAN", "program": "dft", "energy_above_hull_meV_per_atom": 64, "magnetic_order": "antiferromagnetic"}, "notes_on_the_results": {"notes": ["In the calculated order, spins are parallel out to 4.38 Å, and opposed in 2/3 of the Co–Co pairs at 4.81 Å and in none at 4.97 Å. The real crystal's pattern can be another.", "It isn't an altermagnet, since a translation takes one spin's atoms to the other's, which makes the two spins' bands the same at every k-point. None of the orders that were searched is one."]}}